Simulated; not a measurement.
{"film": "amorphous ZrSiO₄", "guest": "Fe", "method": "Plane-wave PAW DFT in our DFT code, at Γ, in fixed periodic cells with one added atom of the guest. Many starts were proposed by a learned potential, and r²SCAN found every structure here, with a cutoff of 330 eV, coarse grids and a held total spin. Energies are single points at those structures, with a free spin and the program's search for lower electronic states, in r²SCAN, r²SCAN+rVV10 and PBEsol at 570 eV, and in HSE06 and DD-PBE0 at 510 eV. (The cutoffs are smooth, and the program's warnings quote their upper ends, 10% higher.) Another method may prefer another site, spin or path than r²SCAN's. DD-PBE0 is PBE0 with 1/ε∞ of exact exchange, here 0.3. A full shell with a wide gap was tested for a magnetic state only in r²SCAN. There is no spin–orbit coupling, and no thermal or zero-point term. A cell's highest filled and lowest empty Kohn–Sham levels are given where they lie at the guest, shifted for its images, which can put them outside the gap.", "cells": "The film is modelled by 6 periodic cells, with no surface, which were chosen from 8 for a low energy, a wide gap and few dangling bonds. First the learned potential PET-MAD-S 1.6 quenched them from the melt at a median rate of about 70 K/ps, with springs to keep hot anions from pairing. r²SCAN, in an earlier build of our DFT code, then aged each by keeping whichever of over 100 local disturbances lowered it, and r²SCAN+rVV10 relaxed it to zero stress. This record uses 2 of them.", "check_against_measurements": "We found no measured energy of solution or charge level to check these against. Ten ions' bonds in silica, two silicate glasses and As₂Se₃ were a mean of 3.7% from those in X-ray absorption, and mostly too long, which missed our mark of 3%. The measured ions have compensating charges nearby, which these lack, and six are in a glass of another composition.", "known_errors": "Cells scatter by a median 0.14 eV, and in 10 trials another seed's first search moved the stablest energy by a mean of 0.15 eV (each about 6% of a typical one), and at worst by 0.65 eV. In cells four times as large, 9 energies at charge +1 moved by a mean of 0.02 eV (about 1%), 16 at +2 by 0.10 eV (2%), and 10 at higher charges by 0.25 eV (5%), and at worst by 0.53 eV. About a tenth of charged sites have a potential that is centred away from the guest, and can be further off. VASP's r²SCAN, at the same structures, differed from 21 energies of solution by a mean of 0.04 eV (1.5%). A search twice as hard found a site over 0.1 eV lower for 16 of 81 charges, and ended that much higher for 3. Real films have rarer and deeper sites, and other defects, than a few small cells do, and their density may differ.", "film_alone": {"atoms_in_a_cell": {"O": 72, "Si": 18, "Zr": 18}, "density_g_per_cm3": 3.84, "r²SCAN_permittivity_at_Γ_as_a_median_of_three_cells": {"static": 10.43, "optical": 3.29}, "gap_at_Γ_eV": {"r²SCAN": 4.34, "r²SCAN+rVV10": 4.32, "PBEsol": 3.81, "HSE06": 5.51, "DD-PBE0": 6.78}}, "definitions": "An energy of solution is that of moving one atom from its own crystal (ferromagnetic bcc Fe, relaxed in each semilocal method on a dense mesh), or from the vacuum, to the lowest site found in a cell. Any electrons go to or from the middle of that method's gap. A real contact sets another Fermi level, and each eV higher adds the charge × 1 eV, so a negative energy needn't mean that the metal dissolves. A charge is the whole cell's, and needn't be the guest's oxidation state. Its images are corrected by Kumagai and Oba's scheme. Charges from −1 to +3 were tried. A learned potential relaxed over 100 starts in a cell, in its voids and its bonds, and at each charge r²SCAN relaxed the lowest few and some others. In cell 1 r²SCAN also started from low sites found there for Ta, Al and W. In cell 2 r²SCAN also started from low sites found there for Ti and Au. The guest replaces no atom, so a slow reaction with the film could end lower. A charge has values only if r²SCAN leaves no loose electron, hole or spin in the film in at least half of the cells, though the film's own bonds may take up or give a pair of electrons. A level under 0 or over the gap lies in a band. Two of the film's atoms count as bonded up to 0.33 Å over their covalent radii's sum, unless both are Si, Ge, B or P and they share two or more N, O or C neighbours. A bond is listed as broken or made only if their distance also changes by over 0.5 Å, and a metal's contacts with metals, Si or Ge aren't listed.", "stablest_charge_at_mid-gap": {"r²SCAN": "+2", "r²SCAN+rVV10": "+2", "PBEsol": "+2", "HSE06": "+2", "DD-PBE0": "+2"}, "references'_moments_μB": {"the_free_atom": 4.0, "an_atom_of_its_crystal": {"r²SCAN": 2.6, "r²SCAN+rVV10": 2.6, "PBEsol": 2.1}}, "mean_charge_levels_over_the_valence_edge_eV": {"r²SCAN": {"+3/+2": 1.66, "+2/+1": 3.15, "+1/0": 3.5}, "r²SCAN+rVV10": {"+3/+2": 1.66, "+2/+1": 3.15, "+1/0": 3.47}, "PBEsol": {"+3/+2": 1.51, "+2/+1": 2.59, "+1/0": 2.82}, "HSE06": {"+3/+2": 2.12, "+2/+1": 4.19, "+1/0": 4.57}, "DD-PBE0": {"+3/+2": 2.75, "+2/+1": 4.99, "+1/0": 5.34}}, "methods_agree_on": {"the_stablest_charge": true, "the_sign_from_its_crystal": false, "the_sign_from_the_free_atom": true}, "by_charge": {"0": {"mean_from_its_crystal_eV": {"r²SCAN": 2.09, "r²SCAN+rVV10": 2.0, "PBEsol": 2.35}, "mean_from_the_free_atom_eV": {"r²SCAN": -2.54, "r²SCAN+rVV10": -2.88, "PBEsol": -3.3, "HSE06": -1.48, "DD-PBE0": -1.32}, "r²SCAN_lowest_sites": {"cell 1": {"film's_bonds_changed": "none", "guest's_Bader_charge_e": 0.81, "cell's_moment_μB": 2.0, "guest's_Hirshfeld_moment_μB": 2.86, "highest_filled_level": {"over_the_film's_valence_edge_eV": 3.12, "share_on_the_guest": 0.46}, "atoms_within_3.6_Å_of_the_guest_xyz": "O 0.25 0.85 1.65; O 0.14 -1.79 -0.72; O -1.90 0.91 -0.81; O 0.06 1.04 -2.34; Zr -0.25 -2.72 1.11; Zr -1.00 -0.16 2.83; Zr -0.56 2.71 -1.23; O -2.64 0.62 1.68; Zr 0.91 2.74 1.54; O 0.55 -1.74 2.73; Si -3.20 0.96 0.20; O -1.18 3.06 0.81; Zr -1.92 -0.13 -2.79; O 2.66 -0.28 2.12; O -2.68 -1.60 -1.66; O -2.05 -1.86 2.29"}, "cell 2": {"from_its_crystal_eV": 2.25, "film's_bonds_changed": {"broken": {"Zr–O": 1}}, "neighbours_Å": "O 1.86, O 1.89, O 2.19, Zr 2.68", "guest's_Bader_charge_e": 0.55, "cell's_moment_μB": 2.0, "guest's_Hirshfeld_moment_μB": 2.35, "highest_filled_level": {"over_the_film's_valence_edge_eV": 2.8, "share_on_the_guest": 0.67}}}}, "+1": {"mean_from_its_crystal_eV": {"r²SCAN": 0.76, "r²SCAN+rVV10": 0.69, "PBEsol": 1.44}, "mean_from_the_free_atom_eV": {"r²SCAN": -3.87, "r²SCAN+rVV10": -4.2, "PBEsol": -4.22, "HSE06": -3.3, "DD-PBE0": -3.26}, "r²SCAN_lowest_sites": {"cell 1": {"charge_correction_in_that_eV": 0.17, "film's_bonds_changed": "none", "neighbours_Å": "O 1.84, O 1.85, O 2.43", "guest's_Bader_charge_e": 0.92, "cell's_moment_μB": 3.0, "guest's_Hirshfeld_moment_μB": 2.99, "highest_filled_level": {"over_the_film's_valence_edge_eV": 2.17, "share_on_the_guest": 0.85}}, "cell 2": {"from_its_crystal_eV": 0.78, "charge_correction_in_that_eV": 0.19, "film's_bonds_changed": {"broken": {"Zr–O": 1}}, "neighbours_Å": "O 1.94, O 2.00, O 2.05", "guest's_Bader_charge_e": 1.05, "cell's_moment_μB": 3.0, "guest's_Hirshfeld_moment_μB": 3.12, "highest_filled_level": {"over_the_film's_valence_edge_eV": 2.84, "share_on_the_guest": 0.61}, "atoms_within_3.6_Å_of_the_guest_xyz": "O 0.91 1.32 1.09; O -1.04 -0.77 1.53; O 0.09 -0.36 -2.01; Zr -0.69 1.14 2.44; Si 1.17 0.58 -2.83; O -1.47 2.77 1.13; O 2.55 0.69 -2.08; Si -1.61 -2.10 2.26; O 1.12 0.02 3.39"}}}, "+3": {"mean_from_its_crystal_eV": {"r²SCAN": 0.29, "r²SCAN+rVV10": 0.2, "PBEsol": 1.16}, "mean_from_the_free_atom_eV": {"r²SCAN": -4.34, "r²SCAN+rVV10": -4.68, "PBEsol": -4.5, "HSE06": -4.1, "DD-PBE0": -4.23}, "r²SCAN_lowest_sites": {"cell 1": {"charge_correction_in_that_eV": 0.94, "film's_bonds_changed": {"broken": {"Zr–O": 10}, "made": {"Zr–O": 9, "Si–O": 1}}, "neighbours_Å": "O 1.80, O 1.84, O 1.92, O 2.08, O 2.40", "guest's_Bader_charge_e": 1.86, "cell's_moment_μB": 5.0, "guest's_Hirshfeld_moment_μB": 4.07, "highest_filled_level": {"over_the_film's_valence_edge_eV": -0.44, "share_on_the_guest": 0.34}, "lowest_empty_level": {"over_the_film's_valence_edge_eV": 2.02, "share_on_the_guest": 0.81}, "atoms_within_3.6_Å_of_the_guest_xyz": "O -0.92 -0.40 1.49; O 0.24 -1.55 -0.95; O 1.79 -0.19 0.66; O -1.65 0.83 -0.96; O 0.45 2.19 -0.87; Si -0.67 1.73 -2.00; O 0.02 0.63 -2.97; Si -0.87 -2.66 -1.24; Si 2.22 -1.49 1.62; Si -1.40 0.08 2.92; O -1.99 -2.72 -0.11; Si -3.28 0.52 -1.05"}, "cell 2": {"from_its_crystal_eV": 1.31, "charge_correction_in_that_eV": 1.28, "film's_bonds_changed": {"broken": {"Zr–O": 2}, "made": {"Si–O": 1, "Zr–O": 4}}, "neighbours_Å": "O 1.87, O 1.91, O 2.02, O 2.04", "guest's_Bader_charge_e": 1.88, "cell's_moment_μB": 5.0, "guest's_Hirshfeld_moment_μB": 4.14, "lowest_empty_level": {"over_the_film's_valence_edge_eV": 1.14, "share_on_the_guest": 0.86}}}}}, "charges_with_no_value": {"−1": "In r²SCAN an electron lies in the film, away from the guest, in most or all of the cells."}, "doubts": ["Some of these results are doubtful; see the notes after them."], "notes_on_the_results": {"doubts": ["At charge 0 in cell 1, in DD-PBE0, an electron lies in the film, away from the guest.", "At charge 0 in cell 1, in r²SCAN, r²SCAN+rVV10 and HSE06, much of the spin lies in the film, away from the guest."]}, "run_times": ["the guest's starting places, by geometry alone, 2 runs: 7 s each on 4 vCPUs (AMD EPYC 9755).", "relaxations with a learned potential, and not DFT, 20 runs (109 atoms): 5 to 18 s each on one shared H100.", "relaxations at each charge, in r²SCAN at the searches' cutoff, in our DFT code, 2 runs (109 atoms): 317 to 387 s each on one H100.", "relaxations at each charge, in r²SCAN at the searches' cutoff, in our DFT code, 8 runs (109 atoms): 973 to 2,533 s each on 4 vCPUs (AMD EPYC 9755).", "relaxations of the film with the guest taken out, in r²SCAN at the searches' cutoff, in our DFT code, 4 runs (108 atoms): 266 to 458 s each on 4 vCPUs (AMD EPYC 9755).", "single points in r²SCAN, with the search for lower states, in our DFT code, 2 runs (108 atoms): 73 to 101 s each on 8 vCPUs (AMD EPYC 9755).", "single points in r²SCAN, then r²SCAN+rVV10, then PBEsol, with the search for lower states, in our DFT code, 10 runs (108 to 109 atoms): 109 to 708 s each on 8 vCPUs (AMD EPYC, AMD EPYC 9755).", "single points in HSE06, then DD-PBE0, with the search for lower states, in our DFT code, 2 runs (108 atoms): 16 to 18 s each on one H200.", "single points in HSE06, then DD-PBE0, with the search for lower states, in our DFT code, 8 runs (109 atoms): 30 to 62 s each on one H100.", "the free atom in r²SCAN, in our DFT code (1 atoms): 56 s on 8 vCPUs (AMD EPYC).", "the free atom in r²SCAN+rVV10, in our DFT code (1 atoms): 90 s on 8 vCPUs (AMD EPYC).", "the free atom in PBEsol, in our DFT code (1 atoms): 75 s on 8 vCPUs (AMD EPYC).", "the free atom in HSE06, in our DFT code (1 atoms): 60 s on 8 vCPUs (AMD EPYC).", "the free atom in DD-PBE0, in our DFT code (1 atoms): 121 s on 8 vCPUs (AMD EPYC 9755).", "the guest's own crystal, relaxed in r²SCAN, in our DFT code (1 atoms): 8 s on 8 vCPUs (AMD EPYC).", "the guest's own crystal, relaxed in r²SCAN+rVV10, in our DFT code (1 atoms): 10 s on 8 vCPUs (AMD EPYC).", "the guest's own crystal, relaxed in PBEsol, in our DFT code (1 atoms): 7 s on 8 vCPUs (AMD EPYC)."]}